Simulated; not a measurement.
{"formula": "Cu3CdTi4O12", "space_group": "Im-3", "property": "dielectric response", "method": {"name": "r²SCAN finite displacements for the vibrations and the Born charges, by forces and Berry phases, and HSE06 perturbation theory for the electronic permittivity, at 0 K, in its magnetic order", "program": "dft", "known_error": "In our tests of this method on magnetic insulators in which HSE06 gave a value, most of them with a U, the electronic permittivity was typically 5% from the measured one (12 crystals, whose mean errors reached 10%), and the static one typically 7% (15, many measured at room temperature, whose mean errors reached 21%)."}, "notes": ["Perturbation theory here doesn't take r²SCAN with spin, so the electronic permittivity is HSE06's, on the same structure.", "The indices and the reflectance, at normal incidence, hold well below the gap and above the vibrations, and the polarisability is by Clausius and Mossotti's relation.", "Tensors have x along a and y in the plane of a and b, and a Born tensor is that of the atom at its site's listed position, with a row for each direction of the field.", "The listed frequencies are harmonic, at Γ and transverse, with each degenerate set given once. Stability away from Γ wasn't calculated.", "The remaining notes are on the crystal's structure and ground state.", "r²SCAN can choose the wrong magnetic order, or give one to a crystal that really has none."], "caution": "Some of these results are doubtful; see the notes after them.", "structure": {"cell": {"a": 7.384}, "sites": [["Cu", "6b", 0, 0.5, 0.5], ["Cd", "2a", 0, 0, 0], ["Ti", "8c", 0.25, 0.25, 0.25], ["O", "24g", 0, 0.1782, 0.3047]], "relaxed_in": "r²SCAN", "starting_structure": "a measured one from the Crystallography Open Database"}, "values": {"static_permittivity": 231, "electronic_permittivity": 6.01, "ionic_permittivity": 225, "refractive_index": 2.45, "principal_refractive_indices": [2.451, 2.451, 2.451], "birefringence": 0.0, "reflectance_below_the_gap": 0.177, "electronic_polarisability_Å3_per_formula_unit": 30.1, "static_permittivity_tensor": [[231, 0, 0], [0, 231, 0], [0, 0, 231]], "electronic_permittivity_tensor": [[6.01, 0, 0], [0, 6.01, 0], [0, 0, 6.01]], "born_charges_e": [{"site": "Cu", "mean": 1.96, "tensor": [[2.44, 0, 0], [0, 1.2, 0], [0, 0, 2.25]]}, {"site": "Cd", "mean": 2.7}, {"site": "Ti", "mean": 6.91, "tensor": [[6.91, 0.31, -0.18], [-0.18, 6.91, 0.31], [0.31, -0.18, 6.91]]}, {"site": "O", "mean": -3.02, "tensor": [[-5.03, 0, 0], [0, -2.01, 0.23], [0, 0.47, -2.02]]}], "infrared_active_frequencies_cm-1": [58, 113, 146, 158, 232, 295, 376, 407, 454, 483, 534], "permittivity_that_each_adds": [137, 57.5, 11.8, 1.23, 9.96, 2.29, 1.98, 1.43, 0.65, 0.78, 0.23], "other_optical_frequencies_cm-1": [93, 96, 263, 278, 405, 409, 433, 443, 503, 508, 569, 729], "highest_polar_longitudinal_frequency_cm-1": 778}, "ground_state": {"method": "r²SCAN", "program": "dft", "energy_above_hull_meV_per_atom": 32, "magnetic_order": "antiferromagnetic"}, "notes_on_the_results": {"notes": ["Of the 225 that the ions add to the mean permittivity, 137 comes from the vibration at 58 cm⁻¹ (kinetic energy 60% Cd, 16% O, 13% Cu and 10% Ti) and 57.5 from that at 113 cm⁻¹ (51% Ti, 24% Cu and 15% Cd). The polar vibrations' mean frequency, weighted by what each adds and taken over inverse squares, is 70 cm⁻¹.", "The lowest optical vibration's kinetic energy is 60% Cd, 16% O, 13% Cu and 10% Ti, and the highest one's 100% O.", "Where the gap without exact exchange is narrow or closed, as it is here, HSE06's electronic permittivity can be far off.", "The structure's symmetry forbids piezoelectricity.", "For comparison, the crystal was relaxed again and calculated wholly in PBEsol, with a U of 7 eV on Cu. Its volume there is 0.4% smaller. Its gap on the k-mesh is then 1.56 eV. That gives a mean electronic permittivity of 8.11 and a static one of 258, with the lowest vibration at 54 cm⁻¹. That relaxation, and any run in PBEsol with phonons or Berry phases, count in this record's times, but not in its values.", "The remaining notes are on the crystal's structure and ground state.", "Without a U, the gap in r²SCAN of a compound with moments on an open d shell can be several times too narrow."]}, "run_times": {"this_property": ["r²SCAN finite-difference Γ-point phonons with their ground state, 2 runs (40 atoms, spin-polarised): 11 min (54 k-points) and 83 min (250 k-points) on 16 vCPUs.", "r²SCAN single point with Berry-phase polarisation, 9 runs (40 atoms, 5×5×5 k-mesh, spin-polarised): 3.4 to 10 min each on 16 vCPUs, summing to 64 min.", "HSE06 single point (40 atoms, 3×3×3 k-mesh, spin-polarised): 66 s on 16 vCPUs (AMD EPYC).", "HSE06 DFPT permittivity and Born charges with their ground state (40 atoms, 3×3×3 k-mesh, spin-polarised): 7.5 min on 32 vCPUs (AMD EPYC).", "PBEsol+U single point, 2 runs (40 atoms, 3×3×3 k-mesh, spin-polarised): 18 to 21 s each on 4 vCPUs (Intel Xeon).", "PBEsol+U single point (40 atoms, 5×5×5 k-mesh, spin-polarised): 26 s on 16 vCPUs (Intel Xeon).", "PBEsol+U search for the lowest filling of the orbitals (40 atoms, 2×2×2 k-mesh, spin-polarised, light settings): 48 s on 4 vCPUs (Intel Xeon).", "PBEsol+U relaxation (40 atoms, 3×3×3 k-mesh, spin-polarised, 5 steps): 20 s on 16 vCPUs (Intel Xeon).", "PBEsol+U single point with band energies, 2 runs (40 atoms, 5×5×5 k-mesh, spin-polarised): 16 s (bands at 6 k-points) and 17 s (bands at 17 k-points) on 16 vCPUs (Intel Xeon).", "PBEsol+U DFPT Γ-point phonons, permittivity and Born charges with their ground state (40 atoms, 54 k-points, 96-point k-mesh for the field's response in a reduced basis, spin-polarised): 25 min on 32 vCPUs (Intel Xeon).", "Together these used 60 vCPU-hours."]}}